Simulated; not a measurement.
{"formula": "Ba4P2O", "space_group": "Cmce", "property": "relaxed structure and formation energy", "method": {"name": "r²SCAN+rVV10", "program": "dft", "known_error": "On compounds with a large volume per atom in our tests, it missed measured formation enthalpies by 0.06 eV per atom and volumes by 1.7% on average. Its competing phases and elements may have used any of our builds. Put on one zero, their energies agreed within 0.13 meV per atom in nine of ten, but about one magnetic run in fifty ended in another state."}, "notes": ["A learned potential took the relaxation's first steps, and DFT finished it. No distortion of lower symmetry was looked for, except any that an order of spins or orbitals brings, so the crystal may be unstable against one.", "The hull is built from a list of measured and predicted phases of these elements, in the same method. Most of those were relaxed by a learned potential and then loosely by DFT, which in a few left the potential's cell as it was.", "A label such as Ba1 counts that element's sites, in the structure's order.", "The formation energy is relative to bcc Ba, black P (measured enthalpies usually start from red P or else from white P, which lies higher) and O₂ molecules.", "The gap in r²SCAN+rVV10 is typically 20 to 30% too narrow, by our tests."], "values": {"formation_energy_eV_per_atom": -1.722, "energy_above_hull_meV_per_atom": 0, "cohesive_energy_eV_per_atom": 4.41, "band_gap_eV": 1.2, "gap_is_direct": true, "least_direct_gap_eV": 1.2, "density_g_per_cm3": 4.74, "volume_Å3_per_atom": 31.39, "magnetic_order": "none", "dimensions_of_bonding": 3, "is_polar": false, "nearest_neighbours_Å": {"Ba–O": 2.59, "Ba–P": 3.18}, "neighbours": {"Ba1": "2 O at 2.59 Å (167° apart) and 4 P (2 at 3.32 and 2 at 3.53 Å) [BaO₂P₄ octahedron, uneven bonds, angles 82 to 108°]", "Ba2": "1 O at 2.95 Å and 4 P (1 at 3.18, 1 at 3.20 and 2 at 3.64 Å) [distorted BaOP₄ square pyramid]", "P": "8 Ba at 3.18 to 3.64 Å", "O": "6 Ba (4 at 2.59 and 2 at 2.95 Å)"}, "shortest_distances_of_other_pairs_Å": {"Ba–Ba": 3.57}, "lowest_mixture_of_other_formulas": [{"formula": "Ba3P2", "space_group": "I-42d", "share_of_atoms": 0.714, "formation_energy_eV_per_atom": -1.259, "structure_is_from": "the Materials Project"}, {"formula": "BaO", "space_group": "Fm-3m", "share_of_atoms": 0.286, "formation_energy_eV_per_atom": -2.831, "structure_is_from": "the Materials Project"}], "energy_above_that_mixture_meV_per_atom": -14}, "structure": {"cell": {"a": 7.13, "b": 16.552, "c": 7.447}, "sites": [["Ba", "8e", 0.25, 0.0178, 0.25], ["Ba", "8f", 0, 0.1763, 0.9414], ["P", "8f", 0, 0.1351, 0.5214], ["O", "4a", 0, 0, 0]], "relaxed_in": "r²SCAN+rVV10", "before_relaxation": {"source": "a calculated one from the Materials Project", "space_group": "Cmce", "cell": {"a": 7.227, "b": 16.617, "c": 7.59}, "sites": [["Ba", "8e", 0.25, 0.0199, 0.25], ["Ba", "8f", 0, 0.1765, 0.9337], ["P", "8f", 0, 0.1348, 0.5226], ["O", "4a", 0, 0, 0]]}}, "notes_on_the_results": {"notes": ["Through its 4 P and 2 O, Ba1 shares faces with 6 Ba, edges with 4 Ba, and corners with 12 Ba (Ba–O/P–Ba 117 to 180°). Through its 4 P and 1 O, Ba2 shares faces with 2 Ba, edges with 6 Ba, and corners with 15 Ba (Ba–P/O–Ba 89 to 180°).", "Another structure of this formula, one built by analogy with a form of Ba₄Bi₂O, in space group I4mm, lies 9 meV per atom above the crystal.", "The relaxed crystal is itself among the listed phases, one from the Materials Project, and the Materials Project or the COD lists a sample in its space group.", "No moments survive from a start with parallel spins.", "The band gap is direct, at the zone-boundary point k = (0, 1, 0). Here k is in the reciprocal axes of the conventional cell."]}, "run_times": {"relaxation_and_ground_state": ["r²SCAN+rVV10 single point, 2 runs (14 atoms): 15 s (96 k-points) and 30 s (24 k-points, spin-polarised) on 4 vCPUs.", "r²SCAN+rVV10 relaxation (14 atoms, 24 k-points, 5 steps): 9 s on 16 vCPUs (AMD EPYC).", "r²SCAN+rVV10 single point with band energies (14 atoms, 24 k-points, bands at 51 k-points): 10 s on 16 vCPUs (AMD EPYC).", "r²SCAN+rVV10 single point with band energies (14 atoms, 24 k-points, bands at 11 k-points): 14 s on 4 vCPUs (AMD EPYC).", "Together these used 9.0 vCPU-minutes."]}}